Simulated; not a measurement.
{"step": "SiH2CH2CHCH2* → SiHCH2CHCH2* + H*", "face": "CoSi₂(110)", "about": "Part of a network of reactions for the thermal atomic layer deposition of CoSi2 on itself. The slab was cut from the crystal at rev-vdW-DF2's lattice (a = 5.349 Å), and is 7.6 Å thick, with its lowest 60% of atoms held and Co and Si outermost. In rev-vdW-DF2 its surface energy is 16% above that of the lowest face that was tried, (111), at chemical potentials midway between those of the film's equilibria with its two neighbouring solids. In rev-vdW-DF2's tests of this slab with Cl, CO and an adatom, a finer k-mesh than the energies' moved an energy of adsorption by up to 0.03 eV (1.8%), a wider cell (where the site was the same) by 0.02 eV (1.3%), and more held layers by 0.03 eV (1.8%), where the percentages are of those energies' mean size.", "method": "Plane-wave PAW DFT in our DFT code. rev-vdW-DF2 made the structures and vibrations, from starts that learned potentials proposed, and r²SCAN+rVV10, optB88-vdW and RPBE are single points on those structures. optB88-vdW is close kin to rev-vdW-DF2, so their agreement shows little, and RPBE has no dispersion, so it binds large fragments too weakly. A star marks what is adsorbed. Each fragment is alone in its cell on a clean face, where a film that grows is crowded and rough. Energies are electronic, with no zero-point energy unless they say so. The slab is Co30Si60, with its lowest 54 atoms held, in a cell of 1.21 nm² by 25 Å, with a dipole correction. Its k-mesh is 2×2 shifted for structures and 3×3 shifted for energies, which are extrapolated from a Gaussian smearing of 0.2 eV. Each energy had a search for lower electronic states. rev-vdW-DF2's also tested for a magnet, and the other methods have spin only where it found one. Wavenumbers are with the slab held still, so by the reduced mass the stretch of a bond to one of its atoms is too low, by up to about half where that atom is much the lighter. Reactants and products are each at their lowest found, and apart, from runs that aren't among those timed here. Atoms count as bonded within 1.22 times the sum of their covalent radii plus 0.1 Å, and hollows of different stacking aren't told apart.", "search": "The learned potential PET-MAD began 18 scans and 40 guesses with the bonds half made, and refined the lowest, which it also tried at 24 other places. Another learned potential climbed from 32 copies of the lowest tops. DFT tried 2 of the lowest paths, and a lower one may exist. Moves between sites and conformers are taken to be faster than the step. One calculator jumped between all these structures, which is the likely cause of any warning on its trajectory's energy.", "known_errors": ["Against 15 barriers of small molecules on Ru, Rh, Ir and NiAl, derived from measurements (three are those of functionals that match molecular beams, one of them RPBE), the mean absolute error was 0.41 eV (46% of the mean size) in rev-vdW-DF2, 0.50 (55%) in r²SCAN+rVV10, 0.35 (39%) in optB88-vdW and 0.16 (18%) in RPBE. On average rev-vdW-DF2 put the 7 from the gas 0.56 eV (77%) too low, the 5 splittings on the surface 0.29 eV (31%) too low and the 3 recombinations 0.28 eV (22%) too high. In rev-vdW-DF2, 29 differences between them of over 0.2 eV (0.87 on average) were 58% off, and 86% had the right sign. So rev-vdW-DF2 missed our pass mark (0.2 eV and 25%, with differences under 50% off and 85% right in sign). RPBE met it. Trends between faces are barely tested. No measured case had a halogen, a precursor or a large ligand, or was on Mo or a silicide.", "A random 162 steps were searched again on PET-MAD alone, about three times as hard and from another seed. In rev-vdW-DF2 its top was over 0.1 eV lower (about 14% of a typical barrier) in 24, and that much higher in 11. Only 10 of the lower ones were converged saddles that lead to the products, and those were at most 0.5 eV lower.", "As a test of the program alone, VASP made r²SCAN+rVV10 single points on the same structures for 1099 steps of smaller fragments without spin. Its barriers differed from our DFT code's by a mean 0.004 eV (0.6% of their mean size), and by at most 0.03."], "outcome": "The top is a saddle that was converged on DFT's forces, with a negative curvature along its mode. DFT relaxations from its two sides gave the structures before and after it. Those could stop at 0.05 eV/Å, so either may be a shelf and no true minimum.", "top_above_the_reactants_eV": {"rev-vdW-DF2": 0.3, "r²SCAN+rVV10": 0.2, "optB88-vdW": 0.41, "RPBE": 0.4, "range": "0.21 eV, 64% of their mean size (0.21 eV without RPBE)"}, "reaction_energy_eV": {"rev-vdW-DF2": 0.03, "r²SCAN+rVV10": -0.01, "optB88-vdW": 0.04, "RPBE": 0.0, "range": "0.05 eV, of values near zero (0.05 eV without RPBE)", "signs": "too near zero to tell"}, "rates": {"about": "By transition-state theory, at kT/h over the highest in free energy of the top and the two sides, with no tunnelling, diffusion or count of equivalent paths. Where two fragments meet, a constant is per site, and is to be multiplied by both coverages. The adsorbate's atoms vibrate harmonically on a rigid slab, with imaginary modes and those under 50 cm⁻¹ raised to that, which understates the entropy of what is loosely bound.", "°C": [200, 300, 400], "forward": {"rev-vdW-DF2_zero_point_change_to_the_top_eV": -0.08, "rev-vdW-DF2_prefactor_over_the_top_at_300_°C_per_s": "1.4e+13", "log10_rate_constant_per_s": {"rev-vdW-DF2": [10.7, 11.2, 11.5], "r²SCAN+rVV10": [11.8, 12.1, 12.3], "optB88-vdW": [9.5, 10.2, 10.7], "RPBE": [9.6, 10.3, 10.8], "range": [2.3, 1.9, 1.6], "range_without_RPBE": [2.3, 1.9, 1.6]}}, "backward": {"rev-vdW-DF2_zero_point_change_to_the_top_eV": -0.04, "rev-vdW-DF2_prefactor_over_the_top_at_300_°C_per_s": "9.5e+12", "log10_rate_constant_per_s": {"rev-vdW-DF2": [10.4, 10.9, 11.3], "r²SCAN+rVV10": [11.1, 11.5, 11.8], "optB88-vdW": [9.5, 10.1, 10.6], "RPBE": [9.0, 9.8, 10.3], "range": [2.1, 1.7, 1.5], "range_without_RPBE": [1.6, 1.4, 1.2]}}}, "in_rev-vdW-DF2": {"apart": {"SiH2CH2CHCH2*": "C to 1 Si (×2); Si to 1 Co and 1 Si; H to 1 Co", "SiHCH2CHCH2*": "C to 1 Si (×2); Si to 1 Co and 1 Si", "H*": "H to 1 Co and 1 Si"}, "along_the_path": {"before": {"eV_against_the_top_on_the_structures_mesh": -0.21, "parting_Si9–H11_Å": 1.68, "bonded": "C to 1 Si (×2); Si to 1 Co and 1 Si; H to 1 Co"}, "top": {"eV_against_the_top_on_the_structures_mesh": 0.0, "parting_Si9–H11_Å": 2.41, "bonded": "C to 1 Si (×2); Si to 1 Co and 1 Si; H to 1 Co"}, "after": {"eV_against_the_top_on_the_structures_mesh": -0.03, "parting_Si9–H11_Å": 2.81, "bonded": "C to 1 Si (×2); Si to 1 Co and 1 Si; H to 1 Co and 1 Si"}}, "at_the_top": {"bonds_to_the_slab_Å": {"C1–Si(s)": [1.93], "C4–Si(s)": [1.96], "Si9–Co(s)": [2.29], "Si9–Si(s)": [2.33], "H11–Co(s)": [1.53]}, "own_bonds_Å": {"C1–C4": 1.53, "C4–C6": 1.53, "C6–Si9": 1.91, "Si9–H10": 1.5}, "bader_charge_e": -1.12, "bader_charges_e": {"C1": -0.63, "C4": -0.56, "C6": -0.66, "Si9": 1.52}, "work_function_eV": {"clean": 5.09, "with_it": 4.67}, "d_band_centre_of_the_bonded_atoms_when_clean_eV": -1.17, "largest_move_of_a_slab_atom_Å": 0.24, "wavenumbers_cm-1": "414i 141 159 211 238 281 314 423 447 461 519 556 626 688 739 788 884 992 1016 1057 1086 1165 1174 1242 1367 1383 1777 2115 2879 2894 2904 2945 2956", "structure_Å": "C1 0.00 0.00 1.65; H2 -0.68 -0.17 2.50; H3 0.60 -0.91 1.52; C4 0.90 1.22 1.83; H5 1.77 0.99 2.47; C6 0.10 2.37 2.46; H7 -0.07 2.11 3.52; H8 0.66 3.32 2.46; Si9 -1.66 2.73 1.81; H10 -2.46 3.18 2.99; H11 -3.35 1.06 1.37; Si(s) -0.98 0.31 0.01; Si(s) 1.68 1.48 0.05; Co(s) -2.81 1.73 0.10; Si(s) -2.15 4.10 -0.02"}}, "doubts": ["Some of these results are doubtful; see the notes after them."], "notes_on_the_results": {"doubts": ["SiHCH2CHCH2* moves an atom of the slab by 0.8 Å, so it doesn't simply lie on the face as that was cut."]}, "run_times": ["a search for a fragment's poses with the learned potential PET-MAD (101 atoms): 770 s on 16 vCPUs (Intel Xeon).", "a search for a step's saddles with the learned potential PET-MAD (101 atoms): 755 s on 16 vCPUs (Intel Xeon).", "rev-vdW-DF2 search for a saddle and its ends in our DFT code, with the learned potential PET-MAD choosing the steps (101 atoms): 1,292 s on 16 vCPUs (Intel Xeon).", "rev-vdW-DF2 relaxation of a slab in our DFT code (90 atoms): 25 s on 16 vCPUs (AMD EPYC).", "rev-vdW-DF2 single point on a slab in our DFT code, with a search for lower electronic states, 3 runs (90 to 101 atoms): 59 to 559 s each on 16 vCPUs (AMD EPYC, Intel Xeon).", "r²SCAN+rVV10 single point on a slab in our DFT code, with a search for lower electronic states, 2 runs (90 to 101 atoms): 132 to 219 s each on 16 vCPUs (AMD EPYC).", "optB88-vdW single point on a slab in our DFT code, with a search for lower electronic states, 2 runs (90 to 101 atoms): 73 to 154 s each on 16 vCPUs (AMD EPYC, Intel Xeon).", "RPBE single point on a slab in our DFT code, with a search for lower electronic states, 2 runs (90 to 101 atoms): 38 to 75 s each on 16 vCPUs (AMD EPYC).", "searches for saddles and their ends with a learned potential, and not DFT (101 atoms): 21 s on one shared H100.", "rev-vdW-DF2 force constants of an adsorbate by finite differences in our DFT code, 2 runs (101 atoms): 914 to 1,390 s each on 16 vCPUs (Intel Xeon)."]}